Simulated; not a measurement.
{"formula": "MnRh5Al4", "space_group": "P4/mmm", "property": "surface energy and work function", "of": {"face": "(1 1 0)", "termination": "MnRh5Al4, with MnRh5Al4 at 2.11 Å beneath it as cut"}, "method": {"name": "r²SCAN on a slab", "program": "dft", "known_error": "In our r²SCAN tests on four faces of Fe and Ni, work functions were 0.25 to 1.0 eV too low, and Fe's mean surface energy matched measurement; other magnets' are untested."}, "notes": ["The slab was started in the crystal's magnetic order, and no other was tried at the face.", "The surface stress is rough: in our test on one face of a metal, it went from 0.8 to 1.9 N/m with the mesh and the thickness.", "The moments are sizes, for each element's outermost atoms, however deep those lie. Each is within a sphere whose radius is about 0.4 of its atom's shortest bond, so a change in that bond at the face changes the value by that alone.", "The slab is bare and stoichiometric. A learned potential (PET-OMat) chose its cut and starting positions, from which r²SCAN relaxed it. A reconstruction may have been missed, and no other thickness was tried.", "The remaining notes are on the crystal's structure and ground state.", "r²SCAN can give a metal moments that are too large, or that the real one lacks, and can choose the wrong order."], "values": {"surface_energy_J_per_m2": 2.14, "work_function_eV": 4.78, "tensile_surface_stress_averaged_over_directions_N_per_m": 2.8, "outer_atoms_move_out_from_slab_middle_A": {"Rh": -0.09, "Mn": 0.1, "Al": 0.02}, "moment_within_spheres_of_topmost_atoms_μB": {"Rh": 0.12, "Mn": 4.19}, "their_moment_within_spheres_in_the_crystal_μB": {"Rh": {"least": 0.01, "greatest": 0.34}, "Mn": 3.99}}, "structure": {"cell": {"a": 2.987, "c": 15.008}, "sites": [["Mn", "1a", 0, 0, 0], ["Rh", "1d", 0.5, 0.5, 0.5], ["Rh", "2h", 0.5, 0.5, 0.1066], ["Rh", "2h", 0.5, 0.5, 0.3029], ["Al", "2g", 0, 0, 0.1994], ["Al", "2g", 0, 0, 0.4001]], "relaxed_in": "r²SCAN", "starting_structure": "a calculated one from the Alexandria database", "slab": {"atoms": 50, "thickness_A": 10.6, "surface_cell": {"a": 4.22, "b": 15.01, "gamma": 90.0}}}, "ground_state": {"method": "r²SCAN", "program": "dft", "energy_above_hull_meV_per_atom": 11, "magnetic_order": "ferromagnetic"}, "notes_on_the_results": {"notes": ["The cut breaks 25.2 Rh–Al (2.53 to 2.62 Å), 15.8 Rh–Rh (2.99 Å), 12.6 Al–Al (2.99 Å), 6.3 Mn–Rh (2.65 Å) and 3.2 Mn–Mn (2.99 Å) bonds per nm², for the two new faces together."]}, "run_times": {"this_property": ["The learned potential PET-OMat, first guess at the structure, which DFT may not use (10 atoms): 13 s on 4 vCPUs (Intel Xeon).", "The learned potential PET-OMat, screening and relaxations of candidate slabs, 3 runs (at most 96 atoms): from 24 s (1 face) to 2.0 min (15 faces) on 16 vCPUs, summing to 2.9 min.", "r²SCAN relaxation in a fixed cell, 3 runs (spin-polarised, cell with vacuum): from 20 s (10 atoms, 169 k-points, 4 steps) to 2.8 min (40 atoms, 39 k-points, 5 steps) on 16 vCPUs (Intel Xeon), summing to 4.6 min.", "r²SCAN single point, 6 runs (spin-polarised): from 19 s (10 atoms, 361 k-points, cell with vacuum) to 4.8 min (40 atoms, 76 k-points, cell with vacuum) on 16 vCPUs (Intel Xeon), summing to 11 min.", "Together these used 4.9 vCPU-hours.", "These runs were for 3 cuts of its faces together."]}}